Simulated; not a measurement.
{"formula": "YPd7Ga2", "space_group": "I4/mmm", "property": "plasma frequency and Fermi velocity", "method": {"name": "r²SCAN", "program": "The DFT code and BoltzTraP2 26.3.1", "known_error": "In our tests on 28 metals, its plasma frequencies missed the measured ones by 13% in the median and were mostly too high, most of all in the magnets Fe and FeSn, at 1.7 and 2.6 times the measured."}, "notes": ["BoltzTraP2 interpolated the bands from 157 irreducible k-points. The sums over the Fermi surface are at 300 K, without spin–orbit coupling. The plasma frequency is Drude's, unscreened. All electrons are taken to have one mean free path λ, which isn't calculated. Correlations that make electrons heavier are left out."], "structure": {"cell": {"a": 4.089, "c": 19.907}, "sites": [["Y", "2a", 0, 0, 0], ["Pd", "2b", 0, 0, 0.5], ["Pd", "4d", 0, 0.5, 0.25], ["Pd", "8g", 0, 0.5, 0.1035], ["Ga", "4e", 0, 0, 0.3234]], "relaxed_in": "r²SCAN", "starting_structure": "a calculated one from the Alexandria database"}, "values": {"plasma_frequency_eV": 3.48, "rms_fermi_velocity_1e5_m_per_s": 6.78, "resistivity_times_mean_free_path_1e-16_ohm_m2": 29.1, "lowest_plasma_frequency_eV": 3.24, "highest_plasma_frequency_eV": 3.59, "resistivity_times_mean_free_path_along_best_axis_1e-16_ohm_m2": 28.7, "resistivity_times_mean_free_path_along_worst_axis_1e-16_ohm_m2": 30.1}, "ground_state": {"method": "r²SCAN", "program": "dft", "energy_above_hull_meV_per_atom": 54, "magnetic_order": "none"}, "notes_on_the_results": {"notes": ["The plasma frequency is 3.59 eV in the ab plane and 3.24 along c, with a root mean square of 3.48. On their own k-mesh, these sums have 0.17 states per eV and atom at the Fermi level.", "The resistivity times λ is 28.7 × 10⁻¹⁶ Ω m² in the ab plane and 30.1 along c, with a harmonic mean of 29.1."]}, "run_times": {"this_property": ["r²SCAN single point with band energies (10 atoms, 256 k-points, bands at 60 k-points): 33 s on 4 vCPUs (Intel Xeon).", "r²SCAN single point with band energies, 2 runs (10 atoms, 256 k-points): 7 s (bands at 157 k-points) and 37 s (bands at 320 k-points) on 16 vCPUs.", "BoltzTraP2, band interpolation and Boltzmann transport, 2 runs (10 atoms, 5 bands): 7 s (60 irreducible k-points) and 7 s (157 irreducible k-points) on 4 vCPUs (AMD EPYC).", "Together these used 15 vCPU-minutes."]}}